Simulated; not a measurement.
{"formula": "MgMoO4", "space_group": "P2/c", "property": "the electronic and static permittivities, Born charges and optical vibrations at Γ", "method": {"name": "the dielectric response, starting from the crystal as relaxed in r²SCAN+rVV10", "program": "our DFT code", "run_in": "r²SCAN+rVV10", "as_run": ["Our DFT code calculated the response to a field by perturbation theory in r²SCAN, and the vibrations at Γ from displacements in r²SCAN+rVV10, for the relaxed crystal."], "by_quantity": ["birefringence: r²SCAN, of the electrons alone, at long wavelengths; in size", "electronic permittivity: r²SCAN", "refractive index: r²SCAN, of the electrons alone, at long wavelengths"], "in_general": "Perturbation theory gives the electronic permittivity and, except in most magnets, the Born charges. Where it can't take the ground state's functional, another stands in. Harmonic vibrations give the ions' part. Against measurements, r²SCAN's electronic permittivity was typically 5% off (HSE06's 2%), at worst 31% high or 66% low, and the top frequency 3%. Across 120 crystals, r²SCAN's static permittivity was typically 4% off below 20, and 21% above. Our DFT code gives the electrons' response and force constants. A repeat uses VASP. Our own scripts take slopes where runs give only forces or Berry phases, impose symmetry and sum rules, find the modes, and apply Gonze and Lee's formulas.", "caveats": ["This is the dense wolframite form. The usual form is in C2/m, and is calculated apart."]}, "notes": ["Our DFT code calculated the response to a field by perturbation theory in r²SCAN, and the vibrations at Γ from displacements in r²SCAN+rVV10, for the relaxed crystal."], "values": {"electronic_permittivity": "4.51 (in r²SCAN)", "static_permittivity": 14.2, "refractive_index": "2.124 (in r²SCAN)", "birefringence": "0.261 (in r²SCAN)", "lowest_optical_vibration_at_Γ_in_cm⁻¹": 115, "highest_vibration_at_Γ_without_the_longitudinal_shift_in_cm⁻¹": 908, "highest_vibration_at_Γ_with_the_longitudinal_shift_in_cm⁻¹": 928}, "structure": {"cell": {"a": 4.675, "b": 5.676, "c": 4.873, "beta": 89.93}, "sites": [["Mg", "2e", 0, 0.1764, 0.25], ["Mo", "2f", 0.5, 0.6898, 0.25], ["O", "4g", 0.2435, 0.1205, 0.597], ["O", "4g", 0.2826, 0.3936, 0.0596]], "relaxed_in": "r²SCAN+rVV10", "starting_structure": "a calculated one from the Materials Cloud three-dimensional crystals database, as copied in the data set Massive Atomic Diversity"}, "notes_on_the_results": {"notes": ["Electronic permittivity ε∞, with the ions held: 4.32 along b, and from 4.05 to 5.17 in the plane of a and c, with a mean of 4.51. Well below the gap and above the vibrations, the mean gives a refractive index of 2.124, and the birefringence is 0.261.", "Born charges in e, as means over directions: Mg +2.69 (principal values +2.39, +2.47 and +3.21), Mo +5.61 (principal values +4.26, +5.34 and +7.24), O1 −2.00 (principal values −3.76, −1.24 and −0.99), O2 −2.15 (principal values −3.74, −1.78 and −0.94).", "Static permittivity, with the ions free and the cell held: 11.1 along b, and from 12.0 to 19.6 in the plane of a and c, with a mean of 14.2. Of the 9.71 that the ions add to the mean, 2.77 comes from the vibration at 245 cm⁻¹ (kinetic energy 76% O and 22% Mo), 1.21 from that at 586 cm⁻¹ (82% O and 18% Mo) and 0.90 from that at 371 cm⁻¹ (64% Mg and 30% O). The lowest vibration that adds 0.1 or more is at 185 cm⁻¹ (76% O and 21% Mg), and adds 0.79. The polar vibrations' mean frequency, weighted by what each adds and taken over inverse squares, is 294 cm⁻¹.", "Optical vibrations at Γ, without the longitudinal shift, run from 115 to 908 cm⁻¹, and number 33. The lowest one's kinetic energy is 79% Mo and 16% O, and the highest one's 92% O. With the field that a long polar wave brings, the highest frequency in any direction is 928 cm⁻¹, and that vibration's kinetic energy is 79% O and 19% Mo."]}, "run_times": {"this_calculation": ["Our DFT code, r²SCAN+rVV10 finite-difference Γ-point phonons with their ground state (12 atoms, 108 k-points): 33 s on 16 vCPUs (AMD EPYC).", "Our DFT code, r²SCAN DFPT permittivity and Born charges with their ground state (12 atoms, 108 k-points, further k-points of its own for the field's response): 6 s on 16 vCPUs (AMD EPYC).", "Together these used 10 vCPU-minutes."]}}